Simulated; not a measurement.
{"formula": "Ni2VSn", "space_group": "C2/m", "property": "magnetic moments under pressure", "method": {"name": "r²SCAN, from cells of slightly less and more volume with the shape and atoms relaxed, at 0 K", "program": "dft", "known_error": "In our tests of r²SCAN on three strongly magnetic metals, the net moment's fall with pressure was within 12% of the measured one in two of them, but three times too small in YFe₂, and in 29 crystals whose d ln m/d ln V was 1 or more, another meta-GGA found no magnetic order in half, and typically differed by a factor of two in the rest."}, "notes": ["The values leave out spin–orbit coupling.", "The remaining notes are on the crystal's structure and ground state.", "r²SCAN can give a metal moments that are too large, or that the real one lacks, and can choose the wrong order."], "caution": "Some of these results are doubtful; see the notes after them.", "values": {"log_moment_slope_with_log_volume": 1.77, "hydrostatic_bulk_modulus_GPa": 164}, "structure": {"cell": {"a": 7.55, "b": 4.149, "c": 7.574, "beta": 113.27}, "sites": [["Ni", "4i", 0.1224, 0, 0.3716], ["Ni", "4i", 0.3746, 0, 0.1251], ["V", "4i", 0.2513, 0, 0.7503], ["Sn", "2a", 0, 0, 0], ["Sn", "2d", 0, 0.5, 0.5]], "relaxed_in": "r²SCAN", "starting_structure": "a measured one from the Crystallography Open Database"}, "ground_state": {"method": "r²SCAN", "program": "dft", "energy_above_hull_meV_per_atom": 84, "magnetic_order": "antiferromagnetic"}, "notes_on_the_results": {"notes": ["With 2% less and more volume (steps of 0.02 in ln V), and the shape and atoms relaxed, in the same magnetic order, the pressure changes by +3.43 and −3.11 GPa, which is a bulk modulus of 164 GPa. Each 1% of volume changes a by 0.36%, b by 0.31% and c by 0.36%, and the angles too.", "The integral of the spin density's size, which is 0.54 μB per atom, changes by −3.58% when squeezed and by +3.51% when stretched, so d ln m/d ln V is 1.77.", "Its elastic constants didn't settle whether the structure is mechanically stable, and these results are for it with its symmetry kept.", "The remaining notes are on the crystal's structure and ground state.", "The crystal's structure is within 0.1 Å of space group I4/mmm.", "The crystal's relaxation began in space group Fm-3m with 4 atoms in the primitive cell, and didn't keep that symmetry."]}, "run_times": {"this_property": ["r²SCAN relaxation in a fixed cell, 7 runs (16 atoms, 432 k-points, spin-polarised): from 32 s (1 step) to 77 s (4 steps) on 16 vCPUs (AMD EPYC), summing to 6.0 min."]}}